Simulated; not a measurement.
{"formula": "WRh2Pt", "space_group": "Amm2", "property": "relaxed structure and formation energy", "method": {"name": "r²SCAN", "program": "dft", "known_error": "On alloys and other crystals with few anions or none in our tests, it missed measured formation enthalpies by 0.05 eV per atom and volumes by 1.5% on average. Its competing phases and elements may have used any of our builds. Put on one zero, their energies agreed within 0.13 meV per atom in nine of ten, but about one magnetic run in fifty ended in another state."}, "notes": ["A learned potential took the relaxation's first steps, and DFT finished it. No distortion of lower symmetry was looked for, except any that an order of spins or orbitals brings, so the crystal may be unstable against one.", "The values with spin–orbit coupling rest on a further run, with no atom moved. All the others leave it out.", "The hull is built from a list of measured and predicted phases of these elements, in the same method. Most of those were relaxed by a learned potential and then loosely by DFT, which in a few left the potential's cell as it was.", "In our tests the cohesive energies of 22 transition metals missed by 0.4 eV per atom on average, and a compound carries its elements' errors in proportion.", "The states at the Fermi level are averaged over about 0.1 eV.", "A label such as W1 counts that element's sites, in the structure's order.", "The formation energy is relative to bcc W, fcc Rh and fcc Pt.", "Our list of phases has no other structure of this formula, so none was compared."], "structure": {"cell": {"a": 4.397, "b": 5.491, "c": 9.573}, "sites": [["W", "2a", 0, 0, 0], ["W", "2b", 0.5, 0, 0.3399], ["Rh", "2a", 0, 0, 0.5013], ["Rh", "2b", 0.5, 0, 0.8389], ["Rh", "4d", 0, 0.2492, 0.2574], ["Pt", "4e", 0.5, 0.2475, 0.0892]], "relaxed_in": "r²SCAN", "before_relaxation": {"source": "a calculated one from the Open Quantum Materials Database", "space_group": "Amm2", "cell": {"a": 4.416, "b": 5.529, "c": 9.623}, "sites": [["W", "2a", 0, 0, 0], ["W", "2b", 0.5, 0, 0.3377], ["Rh", "2a", 0, 0, 0.4997], ["Rh", "2b", 0.5, 0, 0.8374], ["Rh", "4d", 0, 0.2493, 0.2558], ["Pt", "4e", 0.5, 0.2477, 0.0876]]}}, "values": {"formation_energy_eV_per_atom": -0.265, "energy_above_hull_meV_per_atom": 24, "cohesive_energy_eV_per_atom": 6.4, "band_gap_eV": 0.0, "states_at_fermi_level_per_eV_per_atom": 0.67, "unenhanced_sommerfeld_coefficient_mJ_per_K2_per_mol_of_atoms": 1.57, "density_g_per_cm3": 16.81, "volume_Å3_per_atom": 14.44, "magnetic_order": "none", "formation_energy_with_spin_orbit_eV_per_atom": -0.258, "band_gap_with_spin_orbit_eV": 0.0, "states_at_fermi_level_with_spin_orbit_per_eV_per_atom": 0.68, "dimensions_of_bonding": 3, "is_polar": true, "nearest_neighbours_Å": {"W–Rh": 2.69, "Pt–Pt": 2.72}, "neighbours": {"W1": "8 Rh at 2.69 to 2.82 Å and 4 Pt at 2.72 Å [anticuboctahedron]", "W2": "8 Rh (2 at 2.69, 4 at 2.71 and 2 at 2.75 Å) and 4 Pt at 2.76 Å [anticuboctahedron]", "Rh1": "4 W (2 at 2.69 and 2 at 2.75 Å), 4 Rh (2 at 2.71 and 2 at 2.81 Å) and 4 Pt at 2.73 Å [anticuboctahedron]", "Rh2": "4 W (2 at 2.69 and 2 at 2.75 Å), 4 Rh at 2.71 Å and 4 Pt (2 at 2.75 and 2 at 2.76 Å) [anticuboctahedron]", "Rh3": "4 W (1 at 2.70, 2 at 2.71 and 1 at 2.82 Å), 6 Rh at 2.71 to 2.81 Å and 2 Pt at 2.72 Å [anticuboctahedron]", "Pt": "2 Pt at 2.72 and 2.77 Å, 4 W (2 at 2.72 and 2 at 2.76 Å) and 6 Rh at 2.72 to 2.76 Å [anticuboctahedron]"}, "shortest_distances_of_other_pairs_Å": {"W–W": 3.84}, "lowest_mixture_of_other_formulas": [{"formula": "WRhPt2", "space_group": "Pmmn", "share_of_atoms": 0.5, "formation_energy_eV_per_atom": -0.3, "structure_is_from": "Alexandria"}, {"formula": "WRh3", "space_group": "P6_3/mmc", "share_of_atoms": 0.5, "formation_energy_eV_per_atom": -0.28, "structure_is_from": "the Materials Project"}], "energy_above_that_mixture_meV_per_atom": 24}, "notes_on_the_results": {"notes": ["No lower state came from starting with parallel or opposed spins."]}, "run_times": {"relaxation_and_ground_state": ["The learned potential PET-MAD, first guess at the structure, which DFT may not use (8 atoms): 16 s on 4 vCPUs (AMD EPYC).", "r²SCAN single point, 12 runs: from 10 s (8 atoms, 256 k-points, light settings) to 54 s (16 atoms, 128 k-points, spin-polarised, light settings) on 4 vCPUs (AMD EPYC), summing to 5.3 min.", "r²SCAN relaxation (8 atoms, 336 k-points, 5 steps): 13 s on 16 vCPUs (AMD EPYC).", "r²SCAN single point with band energies (8 atoms, 360 k-points, bands at 311 k-points): 14 s on 16 vCPUs (AMD EPYC).", "r²SCAN single point with density of states (8 atoms, 189 k-points, 1,512-point k-mesh for the density of states): 13 s on 16 vCPUs (AMD EPYC).", "r²SCAN+SOC single point with density of states (8 atoms, 189 k-points, 1,512-point k-mesh for the density of states): 41 s on 16 vCPUs (AMD EPYC).", "Together these used 44 vCPU-minutes."]}}